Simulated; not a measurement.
{"formula": "SrHgO2", "space_group": "R-3m", "property": "band gap", "method": {"name": "HSE06, without phonons or spin–orbit coupling, but for the values that name the coupling", "program": "dft", "known_error": "In our tests on 150 semiconductors to which it gave 1 to 4 eV, HSE06 missed the measured gap by 0.3 eV on average, and was up to about 1 eV too narrow in ionic ones."}, "notes": ["The change that spin–orbit coupling makes to the gap is from HSE06 made self-consistent with it.", "Coordinates of k are in the reciprocal axes of the conventional cell.", "The remaining notes are on the crystal's structure and ground state.", "A measured crystal that otherwise matches it is reported with a distortion to a lower symmetry, which the calculated one lacks."], "values": {"band_gap_eV": 3.97, "gap_type": "indirect", "valence_top_at": "zone-boundary point k = (0, 0, 1.5)", "conduction_bottom_at": "Γ", "least_direct_gap_eV": 4.23, "least_direct_gap_at": "zone-boundary point k = (0.5, 0, 0.5)", "band_gap_with_spin_orbit_eV": 3.95, "least_direct_gap_with_spin_orbit_eV": 4.16}, "structure": {"cell": {"a": 3.833, "c": 19.06}, "sites": [["Sr", "3a", 0, 0, 0], ["Hg", "3b", 0, 0, 0.5], ["O", "6c", 0, 0, 0.3969]], "relaxed_in": "r²SCAN", "starting_structure": "a calculated one from the Materials Project"}, "ground_state": {"method": "r²SCAN", "program": "dft", "energy_above_hull_meV_per_atom": 0, "band_gap_eV": 2.85, "band_gap_with_spin_orbit_eV": 2.82, "magnetic_order": "none"}, "run_times": {"this_property": ["HSE06 single point with band energies, 2 runs (4 atoms): 6 s (49 k-points, bands at 2 k-points) and 8 s (108 k-points, bands at 5 k-points) on 16 vCPUs (AMD EPYC).", "HSE06+SOC single point with band energies (4 atoms, 49 k-points, bands at 2 k-points): 18 s on 16 vCPUs (AMD EPYC).", "Together these used 8.5 vCPU-minutes."]}}